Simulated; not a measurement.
{"formula": "LiTlPb2Cl6", "space_group": "R3", "property": "relaxed structure and formation energy", "method": {"name": "r²SCAN+rVV10", "program": "dft"}, "notes": ["A learned potential took the relaxation's first steps, and DFT finished it. No distortion of lower symmetry was looked for, except any that an order of spins or orbitals brings, so the crystal may be unstable against one.", "The values with spin–orbit coupling rest on a further run, with no atom moved. All the others leave it out. In our tests on four compounds of Pb, formation energies lay 0.12 eV per atom below measured enthalpies on average without the coupling, and 0.03 below with it.", "The hull is built from a list of measured and predicted phases of these elements, in the same method. Most of those were relaxed by a learned potential and then loosely by DFT, which in a few left the potential's cell as it was.", "Without spin–orbit coupling, which lowers free atoms of Tl, Pb, Bi and Po, the cohesive energy is too high.", "A label such as Pb1 counts that element's sites, in the structure's order.", "The formation energy is relative to bcc Li, hcp Tl, fcc Pb and Cl₂ molecules.", "Our list of phases has no other structure of this formula, so none was compared.", "Without spin–orbit coupling, the gap in r²SCAN+rVV10 of a halide of Tl or Pb is typically about 10% too narrow.", "With spin–orbit coupling a gap in r²SCAN+rVV10 is usually too narrow, so it needn't be nearer the real one than the gap without."], "structure": {"cell": {"a": 7.248, "c": 19.211}, "sites": [["Li", "3a", 0, 0, 0], ["Tl", "3a", 0, 0, 0.4809], ["Pb", "3a", 0, 0, 0.1998], ["Pb", "3a", 0, 0, 0.6842], ["Cl", "9b", 0.0342, 0.3479, 0.5983], ["Cl", "9b", 0.0779, 0.7072, 0.7586]], "relaxed_in": "r²SCAN+rVV10", "before_relaxation": {"source": "a calculated one from the Alexandria database", "space_group": "R3", "cell": {"a": 7.336, "c": 19.822}, "sites": [["Li", "3a", 0, 0, 0], ["Tl", "3a", 0, 0, 0.4786], ["Pb", "3a", 0, 0, 0.1949], ["Pb", "3a", 0, 0, 0.6813], ["Cl", "9b", 0.0209, 0.3415, 0.5972], ["Cl", "9b", 0.0771, 0.7064, 0.7541]]}}, "values": {"formation_energy_eV_per_atom": -1.468, "energy_above_hull_meV_per_atom": 90, "cohesive_energy_eV_per_atom": 3.27, "band_gap_eV": 3.63, "gap_is_direct": true, "least_direct_gap_eV": 3.63, "density_g_per_cm3": 4.78, "volume_Å3_per_atom": 29.13, "magnetic_order": "none", "formation_energy_with_spin_orbit_eV_per_atom": -1.388, "band_gap_with_spin_orbit_eV": 2.71, "least_direct_gap_with_spin_orbit_eV": 2.77, "dimensions_of_bonding": 3, "is_polar": true, "nearest_neighbours_Å": {"Li–Cl": 2.6, "Pb–Cl": 2.84, "Tl–Cl": 3.05}, "neighbours": {"Li": "6 Cl (3 at 2.60 and 3 at 2.68 Å) [LiCl₆ octahedron, angles 81 to 97°]", "Tl": "6 Cl (3 at 3.05 and 3 at 3.30 Å) [TlCl₆ octahedron, angles 78 to 108°]", "Pb1": "6 Cl (3 at 2.89 and 3 at 2.90 Å) [PbCl₆ octahedron, angles 74 to 103°]", "Pb2": "6 Cl (3 at 2.84 and 3 at 2.92 Å) [PbCl₆ octahedron, angles 77 to 97°]", "Cl1": "1 Li at 2.60 Å, 2 Pb at 2.90 and 2.92 Å and 1 Tl at 3.30 Å", "Cl2": "1 Li at 2.68 Å, 2 Pb at 2.84 and 2.89 Å and 1 Tl at 3.05 Å"}, "shortest_distances_of_other_pairs_Å": {"Li–Pb": 3.84, "Tl–Pb": 3.91}, "lowest_mixture_of_other_formulas": [{"formula": "TlPb2Cl5", "space_group": "P2_1/c", "share_of_atoms": 0.8, "formation_energy_eV_per_atom": -1.416, "structure_is_from": "the Materials Project"}, {"formula": "LiCl", "space_group": "Fm-3m", "share_of_atoms": 0.2, "formation_energy_eV_per_atom": -2.126, "structure_is_from": "the Materials Project"}], "energy_above_that_mixture_meV_per_atom": 90}, "notes_on_the_results": {"notes": ["Through its 6 Cl, Li shares a face with 1 Pb, edges with 3 Pb, and corners with 6 Tl and 3 Pb. Through its 6 Cl, Tl shares a face with 1 Pb, edges with 3 Pb, and corners with 6 Li and 3 Pb. Through its 6 Cl, Pb1 shares a face with 1 Li, edges with 3 Tl, and corners with 3 Li and 6 Pb (Pb–Cl–Pb 122 to 144°). Through its 6 Cl, Pb2 shares a face with 1 Tl, edges with 3 Li, and corners with 3 Tl and 6 Pb (Pb–Cl–Pb 122 to 144°).", "No moments survive from a start with parallel spins.", "The band gap is direct, at Γ."], "on_the_method": {"known_error": "On compounds with a large volume per atom in our tests, it missed measured formation enthalpies by 0.06 eV per atom and volumes by 1.7% on average. Its competing phases and elements may have used any of our builds. Put on one zero, their energies agreed within 0.13 meV per atom in nine of ten, but about one magnetic run in fifty ended in another state."}}, "run_times": {"relaxation_and_ground_state": ["The learned potential PET-MAD, first guess at the structure, which DFT may not use (10 atoms): 15 s on 4 vCPUs (Intel Xeon).", "r²SCAN+rVV10 single point, 2 runs (10 atoms): 7 s (25 k-points) and 17 s (50 k-points, spin-polarised) on 4 vCPUs (Intel Xeon).", "r²SCAN+rVV10 relaxation, 2 runs (10 atoms): 11 s (5×5×5 k-mesh, 2 steps) and 16 s (50 k-points, 10 steps) on 16 vCPUs (Intel Xeon).", "r²SCAN+rVV10 single point with band energies (10 atoms, 50 k-points, bands at 40 k-points): 18 s on 16 vCPUs (Intel Xeon).", "r²SCAN+rVV10 single point with band energies (10 atoms, 50 k-points, bands at 18 k-points): 18 s on 4 vCPUs (Intel Xeon).", "r²SCAN+rVV10+SOC single point with band energies, 2 runs (10 atoms, 25 k-points): 13 s (bands at 10 k-points) and 13 s (with a search for the band edges over many further k-points) on 16 vCPUs (Intel Xeon).", "Together these used 23 vCPU-minutes."]}}